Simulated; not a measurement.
{"subject": "Segregation of P to the coincidence interface of Ru(0001) with O-terminated α-quartz SiO2(0001)", "series": ["Guests at the coincidence interface of Ru(0001) with O-terminated α-quartz SiO2(0001), in which the guest changes", "P at the interfaces of Ru (hcp), in which the other material or the faces that meet changes"], "method": "Plane-wave PAW r²SCAN, at a cutoff of 540 eV, with no spin–orbit coupling, zero-point energy or entropy. The periodic cell has 159 sites and one guest for every 0.82 nm² of the interface, 9.8 Å from its images. Its size is fixed, and its second interface, whose atoms are held, is 14.3 Å away across the Ru. The learned potential PET-MAD proposed forms at the interface from 100 starts. r²SCAN relaxed 7 of those forms, mostly the likeliest to be lowest. The perfect crystal, in a cell of 96 sites, was searched likewise. The starts had the guest both on sites and in holes, and an atom that it replaces goes to the perfect crystal. A guest beside a vacancy wasn't tried, and a large one may lie lower there. Nor was it tried on the sites of the SiO2 or inside that, where it may lie lower. Relaxations ran to 0.015 eV/Å, looser than the program's default, on 6 k-points with a Gaussian smearing of 0.25 eV. Each energy is a single point on 31 k-points, at a smearing of 0.15 eV, with a search for lower electronic states, extrapolated to no smearing. In those the program solves a few k-points and interpolates to the rest, which isn't its default, and the search's trials take a coarser mesh. The other cells' meshes are about as dense. The other methods are such single points on r²SCAN's lowest structures, scaled to their own volume of Ru: PBEsol (510 eV, lengths × 0.9954) and RPBE (510 eV, lengths × 1.0116). Neighbours are an element's atoms up to 1.25 times as far as its nearest. A segregation energy is a form's energy less that of the guest's lowest form in the perfect crystal, so a negative one means that the interface binds it. Whether the guest would dissolve or precipitate isn't tested.", "known_errors": "In our tests on 6 cases at interfaces, twice the area moved the lowest segregation energy by 0.04 eV on average (8% of the mean size, and at most 0.11 eV), and the change in the work of separation by 0.07 eV on average (8% of the mean size, and at most 0.18 eV). Harder searches on other potentials found a form over 0.05 eV lower, in the bulk or at the interface, in none of 20 random cases, and on the faces in 4 of 20. None of those tests had a compound wire or SiO2. ", "lab_check": "Too few measurements could be compared to pass or fail our segregation energies at interfaces. Against the only one, a loosely measured enthalpy at Al's interface with Al₂O₃, r²SCAN bound the guest too weakly, by 57% of the measured size.", "clean_interface": {"method": "r²SCAN", "surface_cells_of_wire_and_partner": [13, 4], "angle_between_their_shortest_lattice_vectors_deg": 13.9, "wire_strain_percent": 0, "partner_principal_strains_percent": [-0.9, -0.9], "wire_thickness_A": 14.3, "partner_thickness_A": 11.2, "wire_atoms_in_a_full_layer": 13, "wire_atoms_added_at_the_interface": 0, "wires_outer_layers": [{"atoms": 13, "spacing_from_the_partners_first_layer_A": 1.63}], "pairs_across_the_interface": {"Ru-O": {"shortest_A": 1.97, "within_2.54_A": {"pairs_per_nm2": 19.4, "mean_A": 2.16}}, "Ru-Si": {"shortest_A": 2.73, "within_3.08_A": {"pairs_per_nm2": 4.9, "mean_A": 2.97}}}, "work_of_parting_one_layer_within_the_wire_J_m2": 5.56, "bonds_that_the_partners_bare_face_formed_A": {"O-O": [1.61, 1.61, 1.61, 1.61]}, "found_by": "learned potentials' searches over translations and the number of the wire's atoms, with the lowest forms relaxed in r²SCAN. The orientation and termination were chosen, and the interface was kept sharp."}, "doubts": ["Some of these results are doubtful; see the notes after them."], "in_the_perfect_crystal": [{"form": "in place of Ru", "r²SCAN": {"site_without_the_guest": {"neighbours": "12 Ru at a mean 2.67 Å", "Voronoi_volume_A3": 13.5}, "guest_to_neighbours_A": {"Ru": [2.63, 2.63, 2.63, 2.63, 2.64, 2.64, 2.71, 2.71, 2.72, 2.72, 2.73, 2.73]}, "guest_Voronoi_volume_A3": 13.5, "largest_move_of_the_host_A": 0.02, "guest_Bader_charge_e": -0.37}}], "at_the_interface": [{"form": "interstitial, 0.9 Å from the plane, towards the SiO2", "such_places_per_nm2": 1.21, "r²SCAN": {"nearest_site_of_the_clean_cell_A": 1.25, "guest_to_neighbours_A": {"O": [1.58, 1.58]}, "guest_Voronoi_volume_A3": 10.6, "largest_move_of_the_host_A": 1.16, "guest_Bader_charge_e": 1.69, "segregation_energy_eV": -2.22}}, {"form": "in place of Ru, 0.9 Å from the plane (the roomiest site)", "such_places_per_nm2": 1.21, "r²SCAN": {"site_without_the_guest": {"neighbours": "9 Ru at a mean 2.65 Å and 3 O at a mean 2.99 Å", "Voronoi_volume_A3": 15.0}, "guest_off_that_site_A": 0.33, "guest_to_neighbours_A": {"Ru": [2.34, 2.44, 2.54, 2.55, 2.56, 2.71, 2.79, 2.86, 2.89], "O": [3.15, 3.35, 3.36, 3.58, 3.6, 3.81]}, "guest_Voronoi_volume_A3": 15.2, "largest_move_of_the_host_A": 0.18, "guest_Bader_charge_e": -0.28, "segregation_energy_eV": -1.6}}, {"form": "in place of Ru, 0.8 Å from the plane", "such_places_per_nm2": 1.21, "r²SCAN": {"site_without_the_guest": {"neighbours": "1 O at a mean 2.35 Å and 9 Ru at a mean 2.66 Å", "Voronoi_volume_A3": 14.6}, "guest_off_that_site_A": 0.35, "guest_to_neighbours_A": {"Ru": [2.34, 2.45, 2.53, 2.59, 2.59, 2.67, 2.77, 2.8, 2.88], "O": [3.17, 3.35, 3.41, 3.49, 3.61, 3.86, 3.92]}, "guest_Voronoi_volume_A3": 15.3, "largest_move_of_the_host_A": 0.55, "guest_Bader_charge_e": -0.28, "segregation_energy_eV": -1.49}}, {"form": "in place of Ru, 0.8 Å from the plane", "such_places_per_nm2": 1.21, "r²SCAN": {"site_without_the_guest": {"neighbours": "1 O at a mean 2.11 Å and 9 Ru at a mean 2.65 Å", "Voronoi_volume_A3": 14.0}, "guest_off_that_site_A": 0.38, "guest_to_neighbours_A": {"Ru": [2.32, 2.43, 2.51, 2.55, 2.57, 2.64, 2.74, 2.82]}, "guest_Voronoi_volume_A3": 15.0, "largest_move_of_the_host_A": 0.91, "guest_Bader_charge_e": -0.28, "segregation_energy_eV": -1.43}}, {"form": "in place of Ru, 0.8 Å from the plane (the tightest site)", "such_places_per_nm2": 1.21, "r²SCAN": {"site_without_the_guest": {"neighbours": "1 O at a mean 1.97 Å and 9 Ru at a mean 2.64 Å", "Voronoi_volume_A3": 12.4}, "guest_off_that_site_A": 0.5, "guest_to_neighbours_A": {"O": [1.64]}, "guest_Voronoi_volume_A3": 12.4, "largest_move_of_the_host_A": 0.15, "guest_Bader_charge_e": 0.62, "segregation_energy_eV": -1.29}}, {"form": "in place of Ru, 0.7 Å from the plane", "such_places_per_nm2": 1.21, "r²SCAN": {"site_without_the_guest": {"neighbours": "2 O at a mean 2.22 Å and 9 Ru at a mean 2.73 Å", "Voronoi_volume_A3": 13.4}, "guest_off_that_site_A": 0.48, "guest_to_neighbours_A": {"Ru": [2.34, 2.39, 2.46, 2.48, 2.53, 2.68, 2.84], "O": [2.88, 3.09]}, "guest_Voronoi_volume_A3": 15.0, "largest_move_of_the_host_A": 0.69, "guest_Bader_charge_e": -0.21, "segregation_energy_eV": -1.19}}], "lowest_form": {"segregation_energy_eV": {"r²SCAN": -2.22, "PBEsol": -1.86, "RPBE": -1.85}, "agreement": "The methods agree on the sign. In r²SCAN, PBEsol and RPBE the interface binds the guest. They span 0.37 eV, or 17% of the largest."}, "cohesion": {"method": "The cell is parted between its two materials by 13 Å of vacuum, with a dipole correction, and relaxed. The change in the work of separation is the guest's energy on the faces less that in its lowest form at the interface (Rice and Wang's measure), so a positive one strengthens it and a negative one embrittles it. This is ideal brittle parting, with no plasticity, and it matters only as far as the guest gathers there. r²SCAN relaxed 6 of the potential's forms on the faces. The two materials stay joined at the cell's second interface.", "lab_check": "This sort missed its lab check, of the sign of a guest's effect on adhesion. With the guest in the lowest form that counted on either face, r²SCAN (in some cases r²SCAN+rVV10) had the right sign in 12 of 13 cases where it lowers a measured adhesion, and in 6 of 11 where it raises one (3 of 11 before we found values on oxides' faces unsound, and stopped counting them). With the guest kept on the wire's face those were 9 of 13 and 9 of 11. Most of the measurements are loose, and a bare face can be far more reactive than a real one.", "doubts": ["The bare oxygen-rich face is far more reactive than a real one, and the lowest way of pairing its oxygens wasn't searched for.", "Some of these results are doubtful; see the notes after them."], "with_the_guest_on_the_face_of_the_wire": {"form": "added, 1.6 Å beyond the outermost plane of the face of Ru", "r²SCAN": {"guest_to_neighbours_A": {"Ru": [2.28, 2.29, 2.29]}, "largest_move_of_the_host_A": 0.14, "guest_Bader_charge_e": -0.19, "change_in_work_function_eV": 0.1, "segregation_energy_eV": -2.62}, "change_in_work_of_separation_eV_per_guest": {"r²SCAN": -0.4, "PBEsol": -0.52, "RPBE": -0.63}, "at_this_coverage": {"r²SCAN": {"J_m2": -0.08, "percent_of_the_clean_work": -1.8}}, "agreement": "The methods agree on the sign. In r²SCAN, PBEsol and RPBE it lowers the work of this parting, which may not be the easiest. They span 0.23 eV, or 37% of the largest."}, "with_the_guest_on_the_face_of_the_other_material": "No value is given. That parting may be the easier one.", "notes_on_the_results": {"doubts": ["So its faces are metastable, and the value of a guest that disturbs them is unsure by up to about 3.3 eV."]}}, "structure": {"about": "The lowest form at the interface, relaxed in r²SCAN, in Å, from the guest outwards. The interface is normal to z.", "cell": [[9.465, 2.342, 0.0], [-6.761, 7.026, 0.0], [0.334, -0.033, 25.426]], "atoms": "P 0.00 0.00 0.00; O 1.14 -0.42 1.00; O -1.05 0.53 1.06; Ru 0.71 1.13 -1.79; Ru -0.64 -1.22 -1.78; Si -1.63 2.05 1.28; Ru -2.00 1.15 -1.80; Si 2.00 -1.77 1.27; Ru 2.05 -1.25 -1.76; O -1.23 -2.43 1.53; O -1.87 2.74 -0.16; O 2.05 -2.66 -0.11; O 1.93 2.44 1.73; O -3.29 -1.34 0.27; O -0.58 2.83 2.20; O 0.75 0.88 3.48; O 1.22 -2.48 2.48; Si -0.36 -2.43 2.89; Si 0.82 2.38 2.89; Ru 0.71 -0.45 -3.81; Ru -0.67 3.41 -1.80; Ru -3.32 -1.23 -1.70; Si -2.77 -2.67 1.03; Ru 3.40 1.16 -1.72; Ru 0.67 -3.62 -1.59; O 3.47 -1.25 1.61; O -3.03 1.83 1.96; O -0.73 -1.18 3.85; Ru -0.65 1.88 -3.84; Ru -2.02 -0.46 -3.81; Ru 2.02 3.50 -1.81; Ru -2.05 -3.60 -1.81; Si -0.10 0.10 4.61; Ru 2.07 1.89 -3.84; Ru -0.63 -2.83 -3.81; Ru 3.40 -0.45 -3.75; Ru -3.34 3.46 -1.71; Ru 2.04 -2.80 -3.77; Ru -4.73 1.01 -1.74; Ru 4.83 -1.21 -1.74; O -3.99 -0.14 3.49; Si -4.16 1.39 3.00; O -0.63 -3.76 3.72; Ru -3.37 1.91 -3.78; O 1.08 3.30 4.17; Si 4.45 -1.14 2.90; O -1.24 1.06 5.24; O -5.52 0.04 -0.01; O 4.01 0.02 3.93; Ru 0.70 4.22 -3.83; O 0.84 -0.31 5.84; Ru -4.70 -0.47 -3.79; Ru 0.71 1.11 -5.92; Ru -0.66 -1.25 -5.93; O -5.54 1.60 2.21; O 4.33 -2.58 3.61; O 2.34 -2.36 5.31; O -4.01 2.36 4.28; Ru -2.02 1.10 -5.93; Ru 2.06 -1.25 -5.92; O 5.92 -0.77 2.39; Si -6.40 0.98 0.99; O 6.44 -1.56 -0.03; Si -4.67 -1.08 4.63; Ru 4.75 -2.79 -3.79; Si 3.50 -3.32 4.77; O -3.53 -1.61 5.64; O 3.68 2.11 5.41; Si 1.85 -1.39 6.48; Ru -0.66 3.45 -5.93; Ru -3.36 -1.23 -5.92; Si -1.30 2.15 6.46; Ru 3.41 1.09 -5.93; Ru 0.70 -3.58 -5.92; Ru 2.05 3.45 -5.93; O -2.18 3.39 5.93; Ru 6.11 -0.43 -3.79; Ru -2.01 -3.57 -5.93; O -7.03 2.14 0.03; Ru -6.04 1.90 -3.79; O 0.17 2.54 6.96; O -1.45 -2.32 7.11; Si -2.86 -2.80 6.50; Ru -3.37 3.45 -5.93; Ru -4.71 1.10 -5.93; Ru 4.75 -1.23 -5.92; O 3.11 -0.60 7.08; O 1.12 -2.27 7.61; Ru 0.69 -0.46 -8.05; O -2.06 1.63 7.78; Ru -0.67 1.88 -8.05; Ru -2.02 -0.46 -8.05; Ru 2.04 1.88 -8.06; Ru -0.66 -2.81 -8.06; O -4.54 1.26 7.15; Si -0.35 -2.34 8.28; O 2.62 2.62 7.78; Si 1.12 2.37 8.28; Ru 3.39 -0.46 -8.05; Ru 2.04 -2.81 -8.06; Ru -3.37 1.88 -8.06; Si -6.00 0.86 6.57; O 6.92 -1.71 5.53; Ru 0.69 4.22 -8.05; O 1.01 0.97 9.07; Si -3.53 1.41 8.38; O -6.80 2.12 5.96; O -0.63 -1.05 9.22; Si 4.15 -0.60 8.30; Ru -4.72 -0.46 -8.06; O 5.62 -0.91 7.69; Si -7.98 2.34 4.87; Ru 4.74 -2.81 -8.06; O -0.39 -3.64 9.28; O -3.25 0.19 9.45; O 4.11 0.79 9.12; O 0.78 3.54 9.38; Ru 6.10 -0.47 -8.06; Ru 0.68 1.09 -10.18; Ru -6.07 1.88 -8.07; Ru -0.67 -1.25 -10.19; O 3.81 -1.77 9.42; Ru -2.02 1.10 -10.20; Ru 2.03 -1.25 -10.19; O -4.10 2.57 9.40; Ru -0.68 3.43 -10.19; Ru 3.37 1.10 -10.19; Ru -3.38 -1.25 -10.18; Ru 0.68 -3.59 -10.20; Ru 2.03 3.43 -10.20; Ru -2.03 -3.58 -10.19; Ru 1.02 1.02 11.05; Ru -0.36 -1.25 11.11; Ru -1.74 1.02 11.09; Ru -3.38 3.44 -10.19; Ru 4.74 -1.24 -10.18; Ru -4.74 1.10 -10.20; Ru 2.42 -1.30 11.07; Ru -0.34 3.38 11.07; Ru -3.06 -1.26 11.10; Ru 0.92 -3.63 10.98; Ru 3.75 1.02 11.04; Ru -1.66 -3.62 11.06; Ru 2.25 3.40 11.06; Ru -3.04 3.39 11.03; Ru -4.39 1.02 11.07; Ru 5.01 -1.34 11.13; Ru 0.68 -0.48 -12.31; Ru -2.03 -0.48 -12.29; Ru -0.68 1.86 -12.34; Ru 2.03 1.87 -12.34; Ru -0.67 -2.83 -12.33; Ru 3.37 -0.46 -12.30; Ru 2.03 -2.83 -12.34; Ru -3.39 1.88 -12.33; Ru 0.65 4.21 -12.31; Ru -4.75 -0.48 -12.32; Ru 4.73 -2.82 -12.29; Ru 6.09 -0.48 -12.32; Ru -6.10 1.88 -12.35"}, "notes_on_the_results": {"doubts": ["A form that counts at the interface moves three or more of the host's atoms by over 0.6 Å in this narrow cell, so its energy may depend on the coverage. "]}, "run_times": ["relaxations with the learned potential PET-MAD, which propose the guest's sites, 3 runs (96 to 159 atoms): 162 to 1,153 s each on 16 vCPUs (AMD EPYC, Intel Xeon).", "r²SCAN relaxation, 4 runs (96 to 159 atoms): 104 to 465 s each on 8 vCPUs (AMD EPYC).", "r²SCAN single point, with a search for lower electronic states, in the DFT code, 2 runs (96 atoms): 428 to 556 s each on 16 vCPUs (AMD EPYC).", "PBEsol stresses of the perfect crystal, for its lattice, in the DFT code (2 atoms): 13 s on 16 vCPUs (AMD EPYC).", "PBEsol single point, with a search for lower electronic states, in the DFT code, 2 runs (96 atoms): 361 to 451 s each on 8 vCPUs (AMD EPYC, Intel Xeon).", "RPBE stresses of the perfect crystal, for its lattice, in the DFT code (2 atoms): 13 s on 16 vCPUs (AMD EPYC).", "RPBE single point, with a search for lower electronic states, in the DFT code, 2 runs (96 atoms): 391 to 641 s each on 8 vCPUs (AMD EPYC).", "r²SCAN relaxation, 12 runs (159 to 160 atoms): 266 to 1,160 s each on 16 vCPUs (AMD EPYC, Intel Xeon).", "r²SCAN single point, with a search for lower electronic states, in the DFT code, 12 runs (159 to 160 atoms): 53 to 202 s each on one H200.", "PBEsol single point, with a search for lower electronic states, in the DFT code, 5 runs (159 to 160 atoms): 24 to 62 s each on one H200.", "RPBE single point, with a search for lower electronic states, in the DFT code, 4 runs (159 to 160 atoms): 25 to 42 s each on one H200.", "RPBE single point, with a search for lower electronic states, in the DFT code (159 atoms): 30 s on one H100.", "r²SCAN relaxation, 12 runs (159 to 160 atoms): 19 to 84 s each on one H200."]}